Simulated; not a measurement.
{"formula": "SiB6", "space_group": "R-3m", "property": "surface energy and work function", "of": {"face": "(0 0 0 1)", "terminations": ["Si, with 3 B at 0.41 Å beneath it as cut", "3 B, with 3 B at 1.16 Å beneath it as cut"]}, "method": {"name": "r²SCAN on a slab", "program": "dft", "known_error": "In our r²SCAN tests on four faces of Fe and Ni, work functions were 0.25 to 1.0 eV too low, and Fe's mean surface energy matched measurement; other magnets' are untested."}, "notes": ["The slab was started in the crystal's magnetic order, and no other was tried at the face.", "The surface stress is rough: in our test on one face of a metal, it went from 0.8 to 1.9 N/m with the mesh and the thickness.", "The cut breaks 27.7 B–B (1.78 to 1.82 Å) and 3.1 Si–Si (2.51 Å) bonds per nm², for the two new faces together.", "The slab's two sides differ, so its energy and stress are their means, and any pair of numbers is in the order of the terminations.", "The slab is bare and stoichiometric. A learned potential (PET-OMat) chose its cut and starting positions, from which r²SCAN relaxed it, with its middle held. A reconstruction may have been missed, and no other thickness was tried."], "caution": "The crystal's structure or ground state is in some doubt; see the notes after the results.", "structure": {"cell": {"a": 6.123, "c": 11.973}, "sites": [["Si", "6c", 0, 0, 0.1048], ["B", "18h", 0.1048, 0.8952, 0.3818], ["B", "18h", 0.1506, 0.8494, 0.5279]], "relaxed_in": "r²SCAN", "starting_structure": "a calculated one from the Open Quantum Materials Database", "slab": {"atoms": 42, "thickness_A": 12.0, "surface_cell": {"a": 6.12, "b": 6.12, "gamma": 120.0}}}, "values": {"mean_surface_energy_J_per_m2": 2.13, "work_function_eV": [4.65, 5.08], "mean_tensile_surface_stress_averaged_over_directions_N_per_m": -1.7, "outer_atoms_move_out_from_slab_middle_A": [{"Si": -0.12}, {"B": -0.51}]}, "ground_state": {"method": "r²SCAN", "program": "dft", "energy_above_hull_meV_per_atom": 72, "magnetic_order": "ferromagnetic", "kind_of_order_is_decided_in_this_method": false}, "notes_on_the_results": {"notes": ["The remaining notes are on the crystal's structure and ground state.", "DFT often gives a metal weak moments that the real one lacks, so this one's may not be real."]}, "run_times": {"this_property": ["The learned potential PET-OMat, first guess at the structure, which DFT may not use (14 atoms): 9 s on 4 vCPUs (Intel Xeon).", "The learned potential PET-OMat, screening and relaxations of candidate slabs, 3 runs (at most 96 atoms): from 2.1 min (1 face) to 6.7 min (12 faces) on 16 vCPUs (AMD EPYC), summing to 12 min.", "r²SCAN relaxation in a fixed cell, 3 runs (spin-polarised, cell with vacuum): from 27 s (42 atoms, 36 k-points, 7 steps) to 86 s (70 atoms, 30 k-points, 13 steps) on 16 vCPUs (AMD EPYC), summing to 3.0 min.", "r²SCAN single point, 4 runs (spin-polarised): from 19 s (14 atoms, 1,377 k-points) to 51 s (70 atoms, 63 k-points, cell with vacuum) on 16 vCPUs (AMD EPYC), summing to 2.2 min.", "r²SCAN single point, 2 runs (14 atoms, spin-polarised): 16 s (1,694 k-points) and 63 s (1,575 k-points) on 16 vCPUs (AMD EPYC).", "Together these used 5.0 vCPU-hours.", "These runs were for 3 cuts of its faces together."]}}